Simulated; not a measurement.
{"formula": "Sc2O3", "space_group": "Ia-3", "property": "point defect", "of": {"defect": "interstitial Mo"}, "method": {"name": "HSE06 supercell at one k-point, with the atoms relaxed from where r²SCAN left them after a search in PBEsol, and corrected for its size, with r²SCAN's changes of energy in a larger supercell of 160 atoms", "program": "VASP 6.6.1, with our DFT code for the band gap and the permittivities, and pydefect 0.10.1 for the correction", "known_error": "Twelve levels of V to Ni in five semiconductors, none an oxide or halide, lay 0.2 eV too near the valence band on average and up to 0.75; those tests had no larger supercell, no relaxation in the hybrid and no 4d or 5d guest. This method failed a later check on impurities of many sorts, though it would have passed without the cases in Ge. It missed 11 of 52 measured levels, and we allowed at most a fifth. With each missed one put at a band edge, it was off by 17% of the gap on average, and a guess of mid-gap by 24%. That leaves out 54 more, which it hadn't settled or hadn't been run for. Of the 33 in hosts other than Ge it missed 2, and was off by 9%, against that guess's 24%."}, "notes": ["Each charge's spin was chosen at a k-point that splits degenerate levels, and in PBEsol unless another came close there, so a higher one may be the true one. Only its likeliest places were calculated, so a lower one may have been missed. Only the nearest neighbours are listed, so longer bonds may be left out.", "The remaining notes are on the crystal's structure and ground state.", "The gap in r²SCAN is typically 20 to 30% too narrow, by our tests."], "caution": "Some of these results are doubtful; see the notes after them.", "structure": {"cell": {"a": 9.836}, "sites": [["Sc", "8a", 0, 0, 0], ["Sc", "24d", 0.2859, 0, 0.25], ["O", "48e", 0.0955, 0.1415, 0.6312]], "relaxed_in": "r²SCAN", "starting_structure": "a measured one from the Crystallography Open Database"}, "values": {"host_band_gap_eV": 5.72, "stable_charges": [6, 5, 4, 3, 2, 1, 0], "further_charges_may_be_stable": true, "transition_levels": [{"charges": "+6/+5", "above_valence_band_eV": 0.8, "below_conduction_band_eV": 4.91}, {"charges": "+5/+4", "above_valence_band_eV": 1.28, "below_conduction_band_eV": 4.43}, {"charges": "+4/+3", "above_valence_band_eV": 1.61, "below_conduction_band_eV": 4.1}, {"charges": "+3/+2", "above_valence_band_eV": 2.91, "below_conduction_band_eV": 2.81}, {"charges": "+2/+1", "above_valence_band_eV": 3.04, "below_conduction_band_eV": 2.68}, {"charges": "+1/0", "above_valence_band_eV": 4.32, "below_conduction_band_eV": 1.4}], "capture_of_a_carrier": {"charge_before": 2, "captures": "hole", "zero_phonon_line_eV": 2.91, "relaxation_energy_eV": 0.93, "mean_phonon_energy_meV": null, "huang_rhys_factor": null, "classical_barrier_to_nonradiative_capture_eV": null, "emission_peak_if_radiative_eV": 1.98, "emission_width_at_300_K_eV": 0.64}}, "ground_state": {"method": "r²SCAN", "program": "our DFT code", "energy_above_hull_meV_per_atom": 0, "magnetic_order": "none"}, "notes_on_the_results": {"notes": ["Charges from +6 to 0 were calculated, in a supercell of 80 atoms whose images lie 9.8 Å apart. There, at one mean-value k-point, away from Γ, VASP relaxed 26 defect structures with PBEsol, and then, with r²SCAN, the best at each charge that the defect held. A relaxation stops, often at its first step in the second functional, once it is predicted to gain under 4 meV more in the first or 8 meV in the second, and that gain is counted. One that runs out of steps may have up to 50 meV left. The size correction (after Kumagai and Oba) uses a static permittivity of 15.6.", "VASP then relaxed the perfect cell and seven of the defect's structures in HSE06, on the same lattice. The perfect cell's atoms moved by up to 0.01 Å, which gained 0.01 eV, and the defect's structures were given the same moves beforehand. The valence-band top is the perfect cell's highest level, moved by r²SCAN's step from its k-point to the true top. The gap of 5.72 eV is HSE06's by our DFT code on r²SCAN's structure, plus the 0.02 eV by which relaxing widened it at the cell's k-point.", "With r²SCAN, VASP also relaxed the states that are stable or nearly so in a larger supercell, of 160 atoms whose images lie 13.9 Å apart, and corrected them likewise. That changed their energies by −0.07 eV at +6, −0.08 eV at +5, −0.07 eV at +4, −0.06 eV at +3, −0.03 eV at +2, −0.03 eV at +1 and −0.03 eV at 0. HSE06 wasn't run in that cell, and its energies at those charges are given the same changes.", "As the Fermi level rises through the gap, the defect's charge goes from +6 to +5, then +4, then +3, then +2, then +1, then 0. (+6/+5) lies 0.80 eV above the valence-band top and 4.91 eV below the conduction-band bottom. (+5/+4) lies 1.28 eV above the valence-band top and 4.43 eV below the conduction-band bottom. (+4/+3) lies 1.61 eV above the valence-band top and 4.10 eV below the conduction-band bottom. (+3/+2) lies 2.91 eV above the valence-band top and 2.81 eV below the conduction-band bottom. (+2/+1) lies 3.04 eV above the valence-band top and 2.68 eV below the conduction-band bottom. (+1/0) lies 4.32 eV above the valence-band top and 1.40 eV below the conduction-band bottom. No negative state was found to be stable in the gap.", "Counting from the valence-band top, the study from r²SCAN's energies, in HSE06's gap of 5.70 eV on r²SCAN's structure, has (+6/+5) at 0.94 eV; (+5/+4) at 1.32 eV; (+4/+3) at 1.64 eV; (+3/+1) at 2.89 eV; (+1/0) at 4.12 eV.", "At a charge of +4, with two unpaired electrons and 83% of the atoms' spin on one Mo, it has 6 O at 1.94 to 2.10 Å. At a charge of +3, with three unpaired electrons and 83% of the atoms' spin on one Mo, it has 6 O at 2.07 to 2.13 Å. At a charge of +5, with one unpaired electron and 77% of the atoms' spin on one Mo, it has 6 O at 1.86 to 2.10 Å. At a charge of +2, with two unpaired electrons and 83% of the atoms' spin on one Mo, it has 6 O at 2.12 Å. At a charge of +6, it has 6 O at 1.87 to 1.96 Å, and one Sc atom has moved 0.8 Å away from it.", "The defect's own relaxation in HSE06 gained 0.07 eV at +6, 0.08 eV at +5, 0.04 eV at +4, 0.02 eV at +3, 0.01 eV at +2, 0.01 eV at +1 and 0.01 eV at 0.", "At a charge of +2 the defect can capture a hole from the valence-band top, which frees 2.91 eV. The atoms then rearrange, by 51.8 amu^½ Å in mass-weighted distance, and give 0.93 eV to phonons, so the emission peaks at 1.98 eV. Of that relaxation, 0.33 eV is the correction for the cell's size, mostly for the ions' polarisation beyond it. The motion and its forces are only those within the cell. An atom moves by 1.5 Å or more, so that distance is too long if a like site lies nearer. By the forces that set off that motion, the phonons' mean energy is 68 meV, and so the Huang–Rhys factor is 14. That makes the band 0.59 eV wide at half its height in the cold, and 0.64 eV at 300 K. The two states' parabolas cross 1.0 eV up, which is the classical barrier to capture without light. Any error in HSE06's gap passes into these energies. One pair of parabolas doesn't describe so long a move, so the phonons' energy, the Huang–Rhys factor and the barrier can't be trusted. This isn't the light of a transition within Mo's own d or f shells, which wasn't calculated. In our one test, HSE06 put the emission of C in GaN 0.6 eV too low.", "Where Mo has a partly filled d or f shell, its levels are less sure, since its starting structures and spins come from semilocal functionals, and a hybrid too can misplace such a shell. No run was made at a negative charge, since the search stops where PBEsol shows no level of the defect's own for more electrons, so such a state isn't ruled out. At a charge of +6 the correction for the cell's size is 5.7 eV. It takes the charge as a point, and hasn't been tested here at so high a charge, so what rests on that state is less sure than usual.", "The charge +2 is stable by only 0.06 eV, which is within this method's error, so it may not be stable at all. HSE06 often makes so wide a gap too narrow, by a few tenths of an eV or, in the widest, by over 2 eV, so levels may lie further from one edge or both than is given, and one just inside the true gap may be missed.", "The functionals r²SCAN, HSE06 and DD-RSH-CAM agree that this defect can turn positive (a donor level), but not on its charges: in r²SCAN it is stable at a charge of +6, +5, +4, +3, +1 and 0; in HSE06 and DD-RSH-CAM at +6, +5, +4, +3, +2, +1 and 0. A level counts here however deep it is, and needn't dope the crystal. Further charges may be stable in each. Of the levels that can be compared, (+1/0) differs most: r²SCAN, HSE06 and DD-RSH-CAM put it 72%, 76% and 73% of the way up their gaps, and differ by 4% of the gap. These results aren't independent: each hybrid starts from r²SCAN's structures and spins and tries no other charge, and r²SCAN takes HSE06's band edges.", "Across a series of dopants between the atoms in this crystal, r²SCAN, HSE06 and DD-RSH-CAM mostly agree on the trend of the levels that all three give as values. Among 12 dopants, 86 pairs of those levels have the same charges and lie at least 5% of the gap apart in some functional, and all three put 81 of these pairs in the same order. That leaves out any level that one of them doesn't settle, on which they may agree less. On whether a dopant can turn positive, negative, both or neither anywhere in the gap, they agree for 13 of the 13 whose stable charges all three give.", "The remaining notes are on the crystal's structure and ground state.", "Only estimates put some other structures of this formula higher, so one may still be lower. They rest partly on a stored DFT result in ABINIT's r²SCAN, shifted by a fit to the scale of our DFT code's r²SCAN, and partly on a structure that a learned potential relaxed, and DFT didn't."]}, "run_times": {"this_property": ["Our DFT code, r²SCAN single point (40 atoms, 3×3×3 k-mesh): 9 s on 4 vCPUs (AMD EPYC).", "Our DFT code, HSE06 single point with band energies (40 atoms, 3×3×3 k-mesh, bands at 3 k-points): 2.1 min on 16 vCPUs (AMD EPYC).", "Our DFT code, r²SCAN single point with band energies (40 atoms, 4×4×4 k-mesh, bands at 4 k-points): 6 s on 16 vCPUs (AMD EPYC).", "Our DFT code, r²SCAN DFPT Γ-point phonons, permittivity and Born charges with their ground state (40 atoms, 3×3×3 k-mesh, further k-points of its own for the field's response): 77 s on 16 vCPUs (AMD EPYC).", "pydefect, finite-size charge corrections, 44 runs: 2 to 3 s each on 4 vCPUs, summing to 1.9 min.", "Its runs, timed or not, include those on the perfect crystal, and the semilocal search for the defect's structures."]}}